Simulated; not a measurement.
{"formula": "GaCr(BO3)2", "space_group": "R-3", "property": "infrared spectrum", "method": {"name": "r²SCAN+U (U = 1 eV on Cr), from the harmonic vibrations at Γ and the Born charges, with those charges from Berry phases, and with the electronic permittivity in HSE06", "program": "dft", "known_error": "In our tests of r²SCAN on 200 measured infrared and Raman lines of 41 crystals, half of the frequencies were within 1.6% and nine in ten within 7%, soft ones worst, but no intensity was compared with a measurement; none of those tests was on a magnet."}, "notes": ["In our tests HSE06's electronic permittivity was 5% below the measured one in MnO, and 7 to 25% below PBEsol+U's in four oxides.", "By symmetry, the optical modes are 4Ag + 4Eg, seen in Raman spectra alone; and 5Au + 5Eu, seen in infrared spectra alone.", "Only a few kinds of bond are examined in naming a mode's motion, so it may also stretch others.", "The lines are at their harmonic, transverse frequencies. Stability away from Γ wasn't calculated. Intensities are areas, averaged over directions and for a mole of the formula as it's written. A relative one has the largest as 100, and is null where symmetry forbids the line. Brackets give the direction of the field that is absorbed. Only the main shares of the kinetic energy are given.", "The remaining notes are on the crystal's structure and ground state.", "In our tests on oxides, the gap in r²SCAN with a U missed measured ones by 0.5 eV on average, and was about as often too wide as too narrow.", "r²SCAN+U can choose the wrong magnetic order, or give one to a crystal that really has none."], "structure": {"cell": {"a": 4.579, "c": 14.253}, "sites": [["Ga", "3a", 0, 0, 0], ["Cr", "3b", 0, 0, 0.5], ["B", "6c", 0, 0, 0.2505], ["O", "18f", 0.0011, 0.3011, 0.7495]], "relaxed_in": "r²SCAN+U (U = 1 eV on Cr)", "starting_structure": "a calculated one from the Alexandria database"}, "values": {"infrared_active_lines": 10, "strongest_line_cm-1": 1239, "its_intensity_km_per_mol": 5429, "total_intensity_km_per_mol": 9090, "highest_polar_longitudinal_frequency_cm-1": 1412, "lines": [{"frequency_cm-1": 246, "symmetry": "Eu (⊥ c)", "relative_intensity": 5, "raman_active": false, "kinetic_energy": "Ga 57%, O 27%, Cr 15%"}, {"frequency_cm-1": 262, "symmetry": "Au (∥ c)", "relative_intensity": 8, "raman_active": false, "kinetic_energy": "Ga 54%, O 41%"}, {"frequency_cm-1": 296, "symmetry": "Eu (⊥ c)", "relative_intensity": 0, "raman_active": false, "kinetic_energy": "O 73%, Cr 18%", "motion": "turns BO₃ groups"}, {"frequency_cm-1": 297, "symmetry": "Eg", "relative_intensity": null, "raman_active": true, "kinetic_energy": "O 86%", "motion": "shifts BO₃ groups"}, {"frequency_cm-1": 354, "symmetry": "Au (∥ c)", "relative_intensity": 0, "raman_active": false, "kinetic_energy": "Cr 57%, O 26%, Ga 17%"}, {"frequency_cm-1": 392, "symmetry": "Ag", "relative_intensity": null, "raman_active": true, "kinetic_energy": "O 79%, B 21%", "motion": "shifts BO₃ groups"}, {"frequency_cm-1": 428, "symmetry": "Eu (⊥ c)", "relative_intensity": 26, "raman_active": false, "kinetic_energy": "Cr 45%, O 43%", "motion": "stretches Cr–O"}, {"frequency_cm-1": 430, "symmetry": "Eg", "relative_intensity": null, "raman_active": true, "kinetic_energy": "O 96%", "motion": "turns BO₃ groups"}, {"frequency_cm-1": 458, "symmetry": "Au (∥ c)", "relative_intensity": 3, "raman_active": false, "kinetic_energy": "O 65%, Cr 20%", "motion": "turns BO₃ groups"}, {"frequency_cm-1": 520, "symmetry": "Ag", "relative_intensity": null, "raman_active": true, "kinetic_energy": "O 73%, B 27%", "motion": "turns BO₃ groups"}, {"frequency_cm-1": 670, "symmetry": "Eg", "relative_intensity": null, "raman_active": true, "kinetic_energy": "O 93%", "motion": "bends BO₃ groups"}, {"frequency_cm-1": 689, "symmetry": "Eu (⊥ c)", "relative_intensity": 8, "raman_active": false, "kinetic_energy": "O 91%", "motion": "bends BO₃ groups"}, {"frequency_cm-1": 704, "symmetry": "Au (∥ c)", "relative_intensity": 16, "raman_active": false, "kinetic_energy": "B 71%, O 29%", "motion": "bends BO₃ groups"}, {"frequency_cm-1": 747, "symmetry": "Ag", "relative_intensity": null, "raman_active": true, "kinetic_energy": "B 52%, O 48%", "motion": "bends BO₃ groups"}, {"frequency_cm-1": 935, "symmetry": "Ag", "relative_intensity": null, "raman_active": true, "kinetic_energy": "O 100%", "motion": "stretches B–O symmetrically"}, {"frequency_cm-1": 953, "symmetry": "Au (∥ c)", "relative_intensity": 0, "raman_active": false, "kinetic_energy": "O 100%", "motion": "stretches B–O symmetrically"}, {"frequency_cm-1": 1239, "symmetry": "Eu (⊥ c)", "relative_intensity": 100, "raman_active": false, "kinetic_energy": "B 74%, O 26%", "motion": "stretches B–O antisymmetrically"}, {"frequency_cm-1": 1257, "symmetry": "Eg", "relative_intensity": null, "raman_active": true, "kinetic_energy": "B 75%, O 25%", "motion": "stretches B–O antisymmetrically"}]}, "ground_state": {"method": "r²SCAN+U", "program": "dft", "energy_above_hull_meV_per_atom": 0, "magnetic_order": "ferromagnetic"}, "notes_on_the_results": {"notes": ["The Born charges, as means over directions and each element's atoms, are 3.58 for Ga, 3.29 for Cr, 2.34 for B and −1.93 for O. A line's dipole needn't follow from the mean Born charges, since their principal values run from 1.05 to 2.99 for B and from −2.62 to −1.11 for O."]}, "run_times": {"this_property": ["r²SCAN+U finite-difference Γ-point phonons with their ground state (10 atoms, 100 k-points, spin-polarised): 24 s on 16 vCPUs (AMD EPYC).", "r²SCAN+U single point with Berry-phase polarisation, 11 runs (10 atoms, 5×5×5 k-mesh, spin-polarised): 6 to 22 s each on 4 vCPUs (AMD EPYC), summing to 2.7 min.", "HSE06 single point (10 atoms, 25 k-points, spin-polarised): 7 s on 16 vCPUs (AMD EPYC).", "HSE06 DFPT permittivity and Born charges with their ground state (10 atoms, 25 k-points, further k-points of its own for the field's response, spin-polarised): 62 s on 16 vCPUs (AMD EPYC).", "Together these used 36 vCPU-minutes."]}}